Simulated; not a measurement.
{"formula": "Y3Mg2Ir2PdZn", "space_group": "Amm2", "property": "plasma frequency and Fermi velocity", "method": {"name": "r²SCAN", "program": "The DFT code and BoltzTraP2 26.3.1", "known_error": "In our tests on 28 metals, its plasma frequencies missed the measured ones by 13% in the median and were mostly too high, most of all in the magnets Fe and FeSn, at 1.7 and 2.6 times the measured."}, "notes": ["BoltzTraP2 interpolated the bands from 1332 irreducible k-points. The sums over the Fermi surface are at 300 K, without spin–orbit coupling. The plasma frequency is Drude's, unscreened. All electrons are taken to have one mean free path λ, which isn't calculated. Correlations that make electrons heavier are left out."], "structure": {"cell": {"a": 3.953, "b": 12.596, "c": 7.287}, "sites": [["Y", "2a", 0, 0, 0], ["Y", "4d", 0, 0.2029, 0.3594], ["Mg", "4e", 0.5, 0.1221, 0.6949], ["Ir", "4e", 0.5, 0.1672, 0.0699], ["Pd", "2a", 0, 0, 0.5613], ["Zn", "2b", 0.5, 0, 0.3181]], "relaxed_in": "r²SCAN", "starting_structure": "a calculated one from the Open Quantum Materials Database"}, "values": {"plasma_frequency_eV": 3.4, "rms_fermi_velocity_1e5_m_per_s": 3.57, "resistivity_times_mean_free_path_1e-16_ohm_m2": 16.7, "lowest_plasma_frequency_eV": 3.03, "highest_plasma_frequency_eV": 3.95, "resistivity_times_mean_free_path_along_best_axis_1e-16_ohm_m2": 12.3, "resistivity_times_mean_free_path_along_worst_axis_1e-16_ohm_m2": 21.8}, "ground_state": {"method": "r²SCAN", "program": "dft", "energy_above_hull_meV_per_atom": 3, "magnetic_order": "none"}, "notes_on_the_results": {"notes": ["The plasma frequency is 3.95 eV along a, 3.14 along b and 3.03 along c, with a root mean square of 3.40. On their own k-mesh, these sums have 0.70 states per eV and atom at the Fermi level.", "The resistivity times λ is 12.3 × 10⁻¹⁶ Ω m² along a, 19.2 along b and 21.8 along c, with a harmonic mean of 16.7."]}, "run_times": {"this_property": ["r²SCAN single point with band energies (9 atoms, 240 k-points, bands at 81 k-points): 36 s on 4 vCPUs (AMD EPYC).", "r²SCAN single point with band energies, 6 runs (9 atoms, 240 k-points): from 16 s (bands at 320 k-points) to 47 s (bands at 1,332 k-points) on 16 vCPUs (AMD EPYC), summing to 2.6 min.", "BoltzTraP2, band interpolation and Boltzmann transport, 4 runs (9 atoms, 6 bands): from 6 s (81 irreducible k-points) to 13 s (1,332 irreducible k-points) on 4 vCPUs (AMD EPYC), summing to 32 s.", "Together these used 46 vCPU-minutes."]}}